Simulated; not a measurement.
{"formula": "Cu2InGaS4", "space_group": "I-42m", "property": "refractive index and optical absorption", "method": {"name": "r²SCAN by independent particles, moved to HSE06's gap, without excitons, local fields, phonons or spin–orbit coupling", "program": "dft", "known_error": "In our tests on 54 crystals with direct gaps over 1.2 eV, it missed the refractive index measured below the gap by 3% on average, while Abbe numbers were about a quarter too high, and absorption near the edge was often only half the measured."}, "notes": ["The onsets share the error of HSE06's gap. In our tests on 80 compounds of Cu or Ag, HSE06 missed the measured gap by 0.35 eV on average, and was usually too narrow.", "The remaining notes are on the crystal's structure and ground state.", "r²SCAN puts Cu's and Ag's filled d levels too high, so such a compound's gap is typically 0.6 to 1.1 eV too narrow, and can close."], "caution": "Some of these results are doubtful; see the notes after them.", "structure": {"cell": {"a": 5.427, "c": 10.775}, "sites": [["Cu", "4d", 0, 0.5, 0.25], ["In", "2a", 0, 0, 0], ["Ga", "2b", 0, 0, 0.5], ["S", "8i", 0.2346, 0.2346, 0.3672]], "relaxed_in": "r²SCAN", "starting_structure": "a calculated one from the Alexandria database"}, "values": {"refractive_index_at_long_wavelengths": 2.63, "electronic_permittivity": 6.9, "refractive_index_at_589_nm": 2.79, "refractive_index_at_589_nm_by_polarisation": {"across c": 2.74, "along c": 2.9}, "birefringence_at_long_wavelengths": 0.082, "birefringence_at_589_nm": 0.166, "abbe_number": null, "onset_of_direct_absorption_at_1_per_μm_eV": 1.46, "onset_above_band_gap_eV": 0.03, "onset_of_direct_absorption_at_10_per_μm_eV": 2.75, "direct_absorption_at_589_nm_per_μm": 5.4, "efficiency_of_an_ideal_solar_cell_0.5_μm_thick_by_direct_absorption_percent": 31.1}, "ground_state": {"method": "r²SCAN", "program": "dft", "energy_above_hull_meV_per_atom": 3, "magnetic_order": "none"}, "notes_on_the_results": {"notes": ["Every transition is moved up by 0.84 eV, which makes the least direct gap 1.43 eV, as in HSE06. That is also its band gap.", "The transition across r²SCAN's least direct gap, at Γ, is allowed: its Kane energy 2|p|²/m is 2.01 eV, as a mean over polarisations (3.0 across c and 0.00 along c). That is summed over the 2 transitions within about 0.03 eV of the lowest.", "Some polarisation reaches 1 per μm at 1.44 eV, and at 1.59 eV all of them do, a spread of 0.15 eV. By axis, it is first reached at 1.44 eV across c and 1.59 eV along c.", "Up to 8 eV, the mean ε₂, smoothed, has peaks of 3.2 at 3.1 eV and 9.7 at 6.0 eV.", "Light of 589 nm lies above the direct gap, so the index there is the real part of a complex one, which we haven't tested and which can change fast with the wavelength. The mean index rises by 0.0593 from 656 to 486 nm, for an Abbe number of 30.2, which doesn't count, since the crystal absorbs at or near those wavelengths.", "Sunlight (AM1.5G) offers 31.6 mA/cm² above the band gap of 1.43 eV, of which a film 500 nm thick on a mirror, with no reflection at its front, absorbs 29.8. With only the radiative loss of a perfect absorber with that gap, a film's efficiency would be 31.1%. That is as uncertain as the absorption near the edge.", "The shift exceeds the gap that it corrects, so the strength of the absorption near the edge is uncertain."]}, "run_times": {"this_property": ["HSE06 single point with band energies (8 atoms, 5×5×5 k-mesh, bands at 1 k-point): 29 s on 16 vCPUs (AMD EPYC).", "r²SCAN single point with independent-particle optics, 2 runs (8 atoms, 200 k-points): 16 s (1 k-point for the optics, 12 empty bands) and 3.7 min (32 empty bands) on 4 vCPUs (Intel Xeon 6975P-C).", "Together these used 24 vCPU-minutes."]}}